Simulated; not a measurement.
{"formula": "CoIr2", "space_group": "P-3m1", "property": "magnetocrystalline anisotropy and orbital moments", "method": {"name": "r²SCAN with spin–orbit coupling, in the projected form, by second variation, summed by tetrahedra", "program": "dft", "known_error": "On 20 ferromagnetic metals in our tests, given their measured structures and orders, it had the measured easy direction for 16 and the anisotropy constant within a factor of two for 10, but another order can reverse its sign. r²SCAN has no unique form for spins that can tilt. On 60 random magnets with small cells, in the DFT code but with smearing, older PAW data and coarser k-meshes, the spin–orbit part in its multicollinear form, which we trust less, differed from the projected form's by a median of 21%, and had the other sign for 6. In the projected form, second variation came within 10% of self-consistent runs for 56 of the 58 of those that had both."}, "notes": ["With so heavy an element, second variation can be a third off a self-consistent result.", "The anisotropy is for 0 K, and includes the dipolar energy. We haven't tested the orbital moments against measurements.", "The remaining notes are on the crystal's structure and ground state.", "r²SCAN puts the magnetic metals Cr, Fe and Co too low in energy beside many of their compounds, so one that has been made can seem unstable, most of all where that element is among its competing phases.", "r²SCAN can give a metal moments that are too large, or that the real one lacks, and can choose the wrong order."], "structure": {"cell": {"a": 2.677, "c": 6.416}, "sites": [["Co", "1a", 0, 0, 0], ["Ir", "2d", "1/3", "2/3", 0.3224]], "relaxed_in": "r²SCAN", "starting_structure": "a calculated one from the Alexandria database"}, "values": {"anisotropy_constant_MJ_per_m3": 7.02, "anisotropy_energy_meV_per_magnetic_atom": 1.7, "easy_axis": "c", "direction_is_clear_of_the_k_point_error": true, "orbital_moments_μB": {"spins along c": {"Co": 0.101, "Ir": 0.02}, "spins along a": {"Co": 0.076, "Ir": 0.028}}}, "ground_state": {"method": "r²SCAN", "program": "dft", "energy_above_hull_meV_per_atom": 38, "magnetic_order": "antiferromagnetic"}, "notes_on_the_results": {"notes": ["In the calculated order, spins are parallel out to 5.35 Å, and opposed in all of the Co–Co pairs at 6.42 Å and in all at 6.95 Å. The real crystal's pattern can be another.", "Spin–orbit coupling is added to the collinear state by second variation. In r²SCAN the spin moments within atomic spheres are Co ±1.99, Ir ±0.25 μB.", "The easy axis is c. Spins at right angles to it, along a, cost 1.75 meV per magnetic atom more, so K = 7.02 MJ/m³, to within about 0.40 from the k-points and how they are summed.", "In meV per magnetic atom, the energy along a less that along c is made of +1.90 from spin–orbit coupling in second variation with smearing, −0.06 from removing the smearing and −0.09 from the dipolar fields between the atoms (without a sample's shape). Half the change in each element's spin–orbit energy is Co −0.18, Ir +2.29. That splits what two elements cause together equally between them, and would add up to the first part if second order were exact.", "Orbital moments are means over a site's atoms, projected on orthogonalised (Löwdin) atomic orbitals, in second variation, and positive where parallel to the atom's spin.", "The dipolar part is summed over the spin density of the run without spin–orbit coupling. It leaves out each atom's field on itself, taking an atom to be all the points that lie nearest to it.", "In its projected form, r²SCAN sees the spin density only along the direction that is being tested, so a tilt of the spins away from that direction has no exchange field.", "The finest k-mesh has 4,608 points. The directions' energies are summed on it by tetrahedra, which have no smearing but converge more slowly with the k-mesh. The density, the spin and orbital moments and the elements' shares have a Gaussian smearing of 0.1 eV. The PAW data and the cutoff, of 627 eV, are the defaults of the DFT code."]}, "run_times": {"this_property": ["r²SCAN single point (6 atoms, 576 k-points, spin-polarised): 15 s on 4 vCPUs (Intel Xeon).", "NumPy and SciPy, dipolar sum over the spin density: 2 s on 4 vCPUs (Intel Xeon).", "r²SCAN single point with force-theorem magnetic anisotropy, continued from the converged state (6 atoms, 576 k-points, 4,608-point k-mesh for the non-self-consistent bands, spin-polarised): 2.8 min on 4 vCPUs (Intel Xeon).", "Together these used 12 vCPU-minutes."]}}